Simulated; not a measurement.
{"fragment": "MoF5", "formula": "MoF5", "covered_by": "F*, 18 in the cell, or 14.5 a nm²", "face": "tetragonal MoSi₂(112)", "about": "Part of a network of reactions for the thermal atomic layer deposition of MoSi2 on itself. The slab was cut from the crystal at rev-vdW-DF2's lattice (a = 3.215, c = 7.867 Å), and is 8.3 Å thick, with its lowest 57% of atoms held and Si outermost. In rev-vdW-DF2 it had the lowest surface energy of 19 endings of 9 low-index faces that aren't polar, each in its smallest cell, at chemical potentials midway between those of the film's equilibria with its two neighbouring solids. In rev-vdW-DF2's tests of this slab with Cl, CO and an adatom, a finer k-mesh than the energies' moved an energy of adsorption by up to 0.02 eV (1.8%), a wider cell (where the site was the same) by 0.03 eV (2.3%), and more held layers by 0.09 eV (7.4%), where the percentages are of those energies' mean size. Its outer atoms shift off their symmetric places, in patterns that lie within 0.02 eV a cell of one another. The film is taken to be this form of the crystal, though it may grow in another, or be amorphous.", "method": "Plane-wave PAW DFT in our DFT code. rev-vdW-DF2 made the structures and vibrations, from starts that learned potentials proposed, and r²SCAN+rVV10, optB88-vdW and RPBE are single points on those structures. optB88-vdW is close kin to rev-vdW-DF2, so their agreement shows little. RPBE has no dispersion, so it binds large fragments too weakly, to the slab and to each other. A star marks what is adsorbed. Energies are electronic, with no zero-point energy unless they say so. PET-MAD ran with D3 dispersion. The slab is Mo24Si60, with its lowest 48 atoms held, in a cell of 1.24 nm² by 27.5 Å, with a dipole correction. Its k-mesh is 2×2 shifted for structures and 3×3 for energies, which are extrapolated from a Gaussian smearing of 0.2 eV. Each energy had a search for lower electronic states. rev-vdW-DF2's also tested for a magnet, and the other methods have spin only where it found one. In a bond or a structure the slab's atoms are marked (s) and the layer's (l), and z is from the slab's highest atom under the layer alone. Atoms count as bonded within 1.22 times the sum of their covalent radii plus 0.1 Å, and hollows of different stacking aren't told apart. Wavenumbers are with the slab held still, so by the reduced mass the stretch of a bond to one of its atoms is too low, by up to about half where that atom is much the lighter. The layer is held still too, so the stretch of a heavy atom's bond to one of its light atoms can be several times too low. The layer's copies are spectators, and whatever the equation names is added to them. Every structure has that same count, which stay whole on the slab but are arranged anew, and its energy is taken against the layer alone, as its own search arranged it, which needn't be the lowest way. What is added can squeeze the spectators into the rest of a small cell, which can cost more than on a wide face at this coverage. Only a metal atom that is added, bare or in a complex, may bond to spectators, and not if one of its ligands is their like. Any other bond to one counts as another species, and so as another step. Whether such a layer would form, or last at a process's temperature, isn't tested here.", "the_layer_alone_in_rev-vdW-DF2": {"copies_by_their_bonds": {"F to 1 Si": 13, "F to 1 Mo and 1 Si": 3, "F to 2 Si": 2}, "it_rebuilds_the_face": "It moves atoms of the slab by up to about 1.5 Å."}, "known_errors": ["Against 9 binding energies of H, O and small molecules on Ru, Rh and Ir, derived from measurements, the mean absolute error was 0.33 eV (29% of the mean size) in rev-vdW-DF2, 0.49 (43%) in r²SCAN+rVV10, 0.33 (29%) in optB88-vdW and 0.29 (25%) in RPBE. In rev-vdW-DF2, all of them were too strong. RPBE's error is mostly that of NH₃ and two alkanes, which it binds too weakly or not at all. In rev-vdW-DF2, 7 differences between them of over 0.2 eV (0.61 on average) were 25% off, and 100% had the right sign. So rev-vdW-DF2 missed our pass mark (0.2 eV and 25%, with differences under 50% off and 85% right in sign). Trends between faces are barely tested. No measured case had a halogen, a precursor or a large ligand, or was on Mo or a compound.", "In all 26 whole reactions that were checked against tabulated enthalpies (of metal halides, carbonyls and RuO₄), all four methods put the way from the gaseous precursor to the film too far uphill, by a mean 1.6 to 1.9 eV a molecule (47% to 57% of the mean size). Their spread doesn't show this error, and how it's shared among the steps is unknown.", "That check is of clean faces. Among spectators only two values were checked, water's binding among O on Ru and CO's barrier to burning among O on Rh (with 0.44 of a layer, against the measured 0.5), and the mean absolute error was 0.18 eV (20% of the mean size) in rev-vdW-DF2, 0.33 (37%) in r²SCAN+rVV10, 0.18 (21%) in optB88-vdW and 0.27 (30%) in RPBE. These are too few for a pass.", "A lower arrangement may exist. A fragment that is no step's reactant has seldom had such a start.", "Of 161 random states and tops on covered faces, a search twice as long from another seed found one lower by over 0.1 eV for 29 (18%), by 1.12 eV at most, and only a higher one for 25. It found one for 1 of the 2 that had none.", "In 14 random cases with no spin in the narrower cells, VASP's r²SCAN+rVV10 gave the saddles' heights over their two ends within 0.008 eV of this program's on average (1.0% of their mean size), and 0.04 eV at worst."], "search": "The learned potential PET-MAD relaxed 112 starts, and then 96 changes to the lowest. The starts brought the free molecule down onto the layer or into a hole in it, or took its poses from the clean face, so a lower form may lie behind a barrier. Some were set aside, as it bonded to a spectator (50 starts); one of the slab's atoms left its site (38 starts); it broke up (3 starts); a spectator rose out of contact with the slab (1 start). Another learned potential relaxed the lowest again. DFT relaxed 6 of the proposed structures.", "reaction": "MoF5(g) → MoF5*", "its_energy_eV": {"covered": {"rev-vdW-DF2": -0.72, "r²SCAN+rVV10": -0.98, "optB88-vdW": -0.94, "RPBE": 0.09, "range": "1.07 eV, 157% of their mean size (0.26 eV without RPBE)", "signs": "differ, but only by RPBE's"}, "clean": {"rev-vdW-DF2": -2.75, "r²SCAN+rVV10": -3.41, "optB88-vdW": -2.87, "RPBE": -1.73}}, "rise_from_the_clean_face_eV": {"rev-vdW-DF2": 2.03, "r²SCAN+rVV10": 2.43, "optB88-vdW": 1.93, "RPBE": 1.82, "range": "0.61 eV, 30% of their mean size (0.50 eV without RPBE)", "signs": "agree"}, "in_rev-vdW-DF2": {"bonded": "F to 1 Si", "bonded_on_the_clean_face": "Mo to 1 Mo and 2 Si; F to 1 Si (×3)", "bonds_to_the_slab_Å": {"F6–Si(s)": [1.79]}, "own_bonds_Å": {"Mo1–F2": 1.86, "Mo1–F3": 1.83, "Mo1–F4": 1.83, "Mo1–F5": 1.82, "Mo1–F6": 2.17}, "bader_charge_e": -0.35, "bader_charges_e": {"Mo1": 2.59, "F2": -0.54, "F3": -0.53, "F4": -0.53, "F5": -0.52, "F6": -0.83}, "work_function_eV": {"the_layer_alone": 6.79, "with_it": 6.54}, "moment_of_the_cell_μB": 1.37, "to_the_nearest_spectators_Å": ["F6–F(l) 2.73", "F5–F(l) 2.76", "F6–F(l) 2.80"], "structure_Å": "Mo1 0.00 0.00 2.88; F2 -0.24 0.22 4.71; F3 0.01 -1.83 2.96; F4 -1.62 0.74 2.47; F5 1.62 0.83 2.88; F6 0.29 -0.32 0.76; Si(s) 0.71 -0.01 -0.95; F(l) -2.26 0.08 -0.12; F(l) 2.94 2.26 0.93; F(l) -1.40 -2.36 -0.15"}, "notes": ["MoF5* is bound differently on the clean face (Mo to 1 Mo and 2 Si; F to 1 Si (×3)), so the two faces' values are of unlike states."], "doubts": ["Some of these results are doubtful; see the notes after them."], "notes_on_the_results": {"doubts": ["MoF5*, with the layer, moves an atom of the slab by about 1.37 Å, so it doesn't simply lie on the face as that was cut.", "In rev-vdW-DF2 1 of 6 starts of MoF5* didn't stay as they were. The lowest of those bonded to a spectator, or changed or pushed off one, 0.29 eV above the given state.", "On PET-MAD 13 of 112 starts of MoF5* broke up, so it may split where it reaches the slab, as most of those starts put it in a ready hole in the layer. Its state is only the lowest that stayed whole."]}, "run_times": ["a search for a fragment's layers with the learned potential PET-MAD (113 atoms): 2,383 s on 16 vCPUs (AMD EPYC).", "anneals by molecular dynamics, and relaxations with a learned potential, and not DFT (102 atoms): 85 s on one shared H100.", "relaxations with a learned potential, and not DFT, 2 runs (102 to 108 atoms): 3 to 6 s each on one shared H100.", "rev-vdW-DF2 relaxation of a slab in our DFT code, 11 runs (102 to 108 atoms): 80 to 492 s each on 16 vCPUs (AMD EPYC, Intel Xeon).", "rev-vdW-DF2 single point on a slab in our DFT code, with a search for lower electronic states, 5 runs (102 atoms): 19 to 249 s each on 16 vCPUs (AMD EPYC, Intel Xeon).", "a search for a fragment's poses with the learned potential PET-MAD (90 atoms): 601 s on 16 vCPUs (AMD EPYC).", "a search for a fragment's poses among spectators with the learned potential PET-MAD (108 atoms): 1,976 s on 16 vCPUs (AMD EPYC).", "r²SCAN+rVV10 single point on a slab in our DFT code, with a search for lower electronic states, 2 runs (102 atoms): 137 to 221 s each on 16 vCPUs (AMD EPYC, Intel Xeon).", "optB88-vdW single point on a slab in our DFT code, with a search for lower electronic states, 2 runs (102 atoms): 61 to 64 s each on 16 vCPUs (Intel Xeon).", "RPBE single point on a slab in our DFT code, with a search for lower electronic states, 2 runs (102 atoms): 31 to 32 s each on 16 vCPUs (AMD EPYC).", "rev-vdW-DF2 single point on a slab in our DFT code, with a search for lower electronic states (108 atoms): 150 s on 32 vCPUs (AMD EPYC).", "rev-vdW-DF2 force constants of an adsorbate by finite differences in our DFT code (108 atoms): 1,057 s on 16 vCPUs (Intel Xeon).", "r²SCAN+rVV10 single point on a slab in our DFT code, with a search for lower electronic states (108 atoms): 368 s on 32 vCPUs (AMD EPYC).", "optB88-vdW single point on a slab in our DFT code, with a search for lower electronic states (108 atoms): 122 s on 32 vCPUs (AMD EPYC).", "RPBE single point on a slab in our DFT code, with a search for lower electronic states (108 atoms): 128 s on 32 vCPUs (AMD EPYC)."]}